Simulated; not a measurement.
{"formula": "Zr3PdPtAuZn3", "space_group": "P-6", "property": "orbital make-up of the electronic states", "method": {"name": "r²SCAN, with Löwdin's projections of the states", "program": "our DFT code", "known_error": "In our tests on 61 crystals, our DFT code and VASP agreed within 0.05 eV on a centre and 1 point on a share nine times in ten, but another choice of orbitals often changes a share by 10 to 60% of itself, and typically moves a centre by 0.1 eV, or by 0.3 for an early metal's d and 0.7 for a metal's p."}, "notes": ["Our DFT code projects the states on free atoms' orbitals, made orthogonal by Löwdin's method, and our own script averages over energy, so counts and shares are approximate.", "A shell's centre is the mean energy of the middle 80% of its filled states, over all its element's atoms, and its marks are the means around their 10% and 90% points. Its count includes its share of the bonds, so a formally empty shell has one too.", "In our tests against measurement (in arXiv:1505.05245 and arXiv:2007.11150), r²SCAN put the d states of Zn and Cd 1.6 to 3.2 eV too high.", "Energies are from the Fermi level, and states are counted down to −12 eV, or −17 for Zr 4d and Zn 3d. A shell may have gaps between its marks, so its centre is a mean and needn't be a level. Weight in a distant band can pull a mark far out, and the centre too.", "Densities of states are of both spins, and are converged to about 5%, except beside narrow peaks and in dips. Those at the Fermi level are averaged over about 0.1 eV, so beside a steep edge they take in its tail.", "The rest of the states lies in shells that aren't named, such as most elements' outer s, or in no orbital, as between the atoms. Most metals' empty p shells aren't projected on, so their neighbours' counts and shares take in part of that weight.", "These states are calculated without spin–orbit coupling, which would split Au 5d and Pt 5d."], "values": {"filled_shells": {"Zr 4d": {"electrons_per_atom": 3.2, "centre_eV": -2.38, "lower_mark_eV": -5.7, "upper_mark_eV": -0.3}, "Pd 4d": {"electrons_per_atom": 9.2, "centre_eV": -3.93, "lower_mark_eV": -5.0, "upper_mark_eV": -2.8}, "Pt 5d": {"electrons_per_atom": 8.9, "centre_eV": -4.21, "lower_mark_eV": -5.5, "upper_mark_eV": -2.8}, "Au 5d": {"electrons_per_atom": 9.6, "centre_eV": -5.33, "lower_mark_eV": -7.0, "upper_mark_eV": -4.1}, "Zn 3d": {"electrons_per_atom": 9.9, "centre_eV": -7.36, "lower_mark_eV": -7.6, "upper_mark_eV": -6.7}}, "states_at_the_fermi_level_per_eV_per_atom": 0.65, "mean_states_per_eV_per_atom_in_ranges_from_the_fermi_level": {"−1.5 to 0 eV": 0.56, "−0.3 to 0 eV": 0.56, "0 to 0.3 eV": 0.51, "0 to 1.5 eV": 0.57}, "shares_at_the_fermi_level_percent": {"Zr 4d": 59, "Pt 5d": 3, "Pd 4d": 3, "Au 5d": 1, "the rest": 33}, "states_at_the_fermi_level_per_eV_per_atom_of_its_element": {"Zr 4d": 1.15, "Pd 4d": 0.16, "Pt 5d": 0.2, "Au 5d": 0.08, "Zn 3d": 0.01}}, "structure": {"cell": {"a": 7.266, "c": 3.457}, "sites": [["Zr", "3j", 0.068, 0.3362, 0], ["Pd", "1b", 0, 0, 0.5], ["Pt", "1d", "1/3", "2/3", 0.5], ["Au", "1e", "2/3", "1/3", 0], ["Zn", "3k", 0.3914, 0.3299, 0.5]], "relaxed_in": "r²SCAN", "starting_structure": "a calculated one from the Open Quantum Materials Database"}, "ground_state": {"method": "r²SCAN", "program": "our DFT code", "energy_above_hull_meV_per_atom": 7, "magnetic_order": "none"}, "notes_on_the_results": {"notes": ["Within 1.5 eV of the Fermi level the density of states, per eV and atom and averaged over about 0.1 eV, is highest (0.95) at +1.25 eV. Within 1.5 eV of the Fermi level it is lowest (0.30) at +0.40 eV."]}, "run_times": {"this_property": ["Our DFT code, r²SCAN single point with density of states (9 atoms, 360 k-points, 2,299-point k-mesh for the density of states): 32 s on 16 vCPUs (AMD EPYC)."]}}